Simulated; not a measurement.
{"formula": "Sr2Au4In2Ga", "space_group": "I4/mmm", "property": "electric field gradients and quadrupole couplings", "method": {"name": "r²SCAN", "program": "dft", "known_error": "These runs use's own PAW data, which differ from the ground state's."}, "notes": ["The gradients are for atoms at rest. Vzz is the tensor's principal value of largest size. A coupling is the size of eQVzz/h, for the isotope's tabulated quadrupole moment Q (Stone, IAEA, INDC(NDS)-0833, 2021).", "Spin–orbit coupling is left out, which can move the gradients at and beside Au and In. In our tests it moved some heavy elements' by next to nothing, and Bi's in Bi₂Se₃ by over half."], "caution": "Some of these results are doubtful; see the notes after them.", "values": {"sites": {"Sr": {"Vzz_1e21_V_per_m2": null}, "Au": {"Vzz_1e21_V_per_m2": -22.3, "asymmetry": 0.37, "Vzz_axis": "at right angles to c (towards a neighbouring Ga)", "isotope": "197Au", "quadrupole_coupling_size_MHz": 295, "highest_NQR_line_MHz": 151}, "In": {"Vzz_1e21_V_per_m2": 2.97, "asymmetry": 0.0, "isotope": "115In", "quadrupole_coupling_size_MHz": 55.4, "highest_NQR_line_MHz": 9.24}, "Ga": {"Vzz_1e21_V_per_m2": 8.25, "asymmetry": 0.0, "isotope": "69Ga", "quadrupole_coupling_size_MHz": 34.1, "highest_NQR_line_MHz": 17.1}}}, "structure": {"cell": {"a": 6.99, "c": 8.902}, "sites": [["Sr", "4d", 0, 0.5, 0.25], ["Au", "8h", 0.2589, 0.2589, 0], ["In", "4e", 0, 0, 0.3206], ["Ga", "2a", 0, 0, 0]], "relaxed_in": "r²SCAN", "starting_structure": "a calculated one from the Alexandria database"}, "ground_state": {"method": "r²SCAN", "program": "dft", "energy_above_hull_meV_per_atom": 127, "magnetic_order": "none"}, "notes_on_the_results": {"notes": ["In 10²¹ V/m², Vzz comes out as −0.04 (asymmetry 0.00) at Sr. That isn't given as a value, since it changes much with the k-points.", "By Löwdin's projections in the DFT code, Au's d orbitals hold 9.68 electrons, and dxy + dx²−y² − (dxz + dyz)/2 − dz² is +0.06, with z along the axis of Vzz. These counts move charge from anions to cations, so they compare only between sites with like neighbours, and to about 0.03 electron. A positive imbalance makes Vzz more positive, but uneven p orbitals, which aren't counted, often outweigh it.", "The gradient at Au is less sure than the known error says. Those of linear gold(I) were 11 to 38% too small, and those of square-planar gold(III) up to 1.9 mm/s off, most of all where the measured one is near zero.", "At In and Ga, a coarser mesh of k-points may change the gradient by up to a quarter, or by 0.04 × 10²¹ V/m² where it is small."]}, "run_times": {"this_property": ["r²SCAN single point with electric field gradients (9 atoms, 2,000 k-points): 39 s on 4 vCPUs (Intel Xeon).", "r²SCAN single point with electric field gradients on a coarser k-mesh as a check (9 atoms, 10×10×10 k-mesh): 33 s on 4 vCPUs (Intel Xeon).", "r²SCAN single point (9 atoms, 432 k-points): 24 s on 4 vCPUs (AMD EPYC).", "Together these used 6.4 vCPU-minutes."]}}